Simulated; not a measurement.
{"formula": "Ca[B(OH)4]2·2H2O", "space_group": "P2/c", "property": "electronic permittivity and Born charges", "method": {"name": "HSE06 perturbation theory, with the ions held, on the structure from r²SCAN+rVV10", "program": "dft", "known_error": "In our tests of HSE06 on 19 crystals without moments, the electronic permittivity was typically 2% from the measured one, and at worst 35% too low, but no tested crystal was molecular or hydrogen-bonded."}, "notes": ["The indices and the reflectance, at normal incidence, hold well below the gap and above the vibrations, and the polarisability is by Clausius and Mossotti's relation. A single permittivity is a mean over directions, and the single index and the reflectance follow from the mean electronic permittivity. The principal indices are listed lowest first, and the birefringence is their spread.", "Tensors have x along a and y in the plane of a and b, and a Born tensor is that of the atom at its site's listed position, with a row for each direction of the field. An element's sites are numbered in the structure's order.", "The structure's stability wasn't tested in HSE06.", "The remaining notes are on the crystal's structure and ground state.", "The gap in r²SCAN+rVV10 is typically 20 to 30% too narrow, by our tests."], "values": {"electronic_permittivity": 2.31, "refractive_index": 1.52, "principal_refractive_indices": [1.515, 1.52, 1.527], "birefringence": 0.013, "reflectance_below_the_gap": 0.043, "electronic_polarisability_Å3_per_formula_unit": 14.1, "electronic_permittivity_tensor": [[2.29, 0, 0], [0, 2.33, 0], [0, 0, 2.31]], "born_charges_e": [{"site": "Ca", "mean": 2.27, "tensor": [[2.16, 0, -0.03], [0, 2.29, 0], [-0.08, 0, 2.37]]}, {"site": "H1", "mean": 0.62, "tensor": [[0.58, 0.33, 0.22], [0.35, 0.76, 0.26], [0.22, 0.26, 0.51]]}, {"site": "H2", "mean": 0.54, "tensor": [[0.34, 0.08, -0.03], [0.09, 0.6, -0.3], [-0.04, -0.3, 0.68]]}, {"site": "H3", "mean": 0.58, "tensor": [[0.4, 0.01, 0.13], [0.02, 0.32, 0.05], [0.13, 0.09, 1.02]]}, {"site": "H4", "mean": 0.65, "tensor": [[1.26, -0.13, 0.07], [-0.12, 0.36, -0.02], [0.08, -0.03, 0.34]]}, {"site": "H5", "mean": 0.59, "tensor": [[0.6, -0.39, -0.06], [-0.36, 0.8, 0.13], [-0.05, 0.12, 0.36]]}, {"site": "H6", "mean": 0.59, "tensor": [[0.51, 0.33, -0.13], [0.28, 0.81, -0.23], [-0.09, -0.21, 0.45]]}, {"site": "B", "mean": 2.18, "tensor": [[2.03, -0.02, -0.05], [0.04, 2.34, 0.06], [0, 0, 2.19]]}, {"site": "O1", "mean": -1.43, "tensor": [[-1.65, -0.03, -0.16], [-0.03, -1.35, -0.1], [-0.16, -0.14, -1.28]]}, {"site": "O2", "mean": -1.42, "tensor": [[-1.05, -0.05, -0.11], [-0.06, -2.05, -0.24], [-0.11, -0.19, -1.17]]}, {"site": "O3", "mean": -1.44, "tensor": [[-1.56, -0.04, 0.27], [-0.03, -1.16, -0.06], [0.24, 0.05, -1.58]]}, {"site": "O4", "mean": -1.41, "tensor": [[-1.22, 0.21, -0.06], [0.19, -1.43, 0.27], [-0.14, 0.26, -1.59]]}, {"site": "O5", "mean": -1.18, "tensor": [[-1.3, -0.01, -0.08], [-0.02, -1.15, 0.01], [-0.06, -0.01, -1.1]]}]}, "measured": ["Measured: refractive index 1.503 (hexahydroborite, at 589 nm, middle principal value).", "Measured: refractive index 1.51 (hexahydroborite, at 589 nm, greatest principal value)."], "structure": {"cell": {"a": 7.819, "b": 6.522, "c": 7.876, "beta": 104.43}, "sites": [["Ca", "2e", 0, 0.033, 0.25], ["H", "4g", 0.085, 0.3406, 0.0135], ["H", "4g", 0.2161, 0.4803, 0.2495], ["H", "4g", 0.3391, 0.1623, 0.8077], ["H", "4g", 0.3554, 0.2313, 0.4148], ["H", "4g", 0.3672, 0.3278, 0.0788], ["H", "4g", 0.3764, 0.0897, 0.1001], ["B", "4g", 0.1846, 0.2733, 0.5705], ["O", "4g", 0.0078, 0.225, 0.9646], ["O", "4g", 0.2286, 0.4817, 0.6336], ["O", "4g", 0.2279, 0.2532, 0.4007], ["O", "4g", 0.2718, 0.1129, 0.6931], ["O", "4g", 0.421, 0.2046, 0.0422]], "relaxed_in": "r²SCAN+rVV10", "starting_structure": "a measured one from the Crystallography Open Database"}, "ground_state": {"method": "r²SCAN+rVV10", "program": "dft", "energy_above_hull_meV_per_atom": 3, "magnetic_order": "none"}, "notes_on_the_results": {"notes": ["The remaining notes are on the crystal's structure and ground state.", "Its volume ends 6% smaller than in the measured structure from which it began. The calculation leaves out thermal and zero-point expansion."]}, "run_times": {"this_property": ["HSE06 single point (50 atoms, 8 k-points): 23 s on 16 vCPUs (Intel Xeon).", "HSE06 DFPT permittivity and Born charges with their ground state (50 atoms, 8 k-points, further k-points of its own for the field's response): 2.1 min on 16 vCPUs (Intel Xeon).", "Together these used 40 vCPU-minutes."]}}